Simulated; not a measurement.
{"formula": "Ca2MnPt4Ga3", "space_group": "P-4m2", "property": "magnetic moments under pressure", "method": {"name": "r²SCAN, from cells of slightly less and more volume with the shape and atoms relaxed, at 0 K", "program": "dft", "known_error": "In our tests of r²SCAN on three strongly magnetic metals, the net moment's fall with pressure was within 12% of the measured one in two of them, but three times too small in YFe₂, and in 29 crystals whose d ln m/d ln V was 1 or more, another meta-GGA found no magnetic order in half, and typically differed by a factor of two in the rest."}, "notes": ["The values leave out spin–orbit coupling.", "The remaining notes are on the crystal's structure and ground state.", "r²SCAN can give a metal moments that are too large, or that the real one lacks, and can choose the wrong order."], "values": {"log_moment_slope_with_log_volume": 0.3, "hydrostatic_bulk_modulus_GPa": 114}, "structure": {"cell": {"a": 4.125, "c": 10.948}, "sites": [["Ca", "2g", 0, 0.5, 0.2534], ["Mn", "1a", 0, 0, 0], ["Pt", "1c", 0.5, 0.5, 0.5], ["Pt", "1d", 0, 0, 0.5], ["Pt", "2g", 0, 0.5, 0.8594], ["Ga", "1b", 0.5, 0.5, 0], ["Ga", "2g", 0, 0.5, 0.6328]], "relaxed_in": "r²SCAN", "starting_structure": "a calculated one from the Alexandria database"}, "ground_state": {"method": "r²SCAN", "program": "dft", "energy_above_hull_meV_per_atom": 9, "magnetic_order": "antiferromagnetic"}, "notes_on_the_results": {"notes": ["With 2% less and more volume (steps of 0.02 in ln V), and the shape and atoms relaxed, in the same magnetic order, the pressure changes by +2.40 and −2.18 GPa, which is a bulk modulus of 114 GPa. Each 1% of volume changes a by 0.40% and c by 0.20%.", "The integral of the spin density's size, which is 0.51 μB per atom, changes by −0.62% when squeezed and by +0.59% when stretched, so d ln m/d ln V is 0.30."]}, "run_times": {"this_property": ["r²SCAN relaxation in a fixed cell, 7 runs (20 atoms, 243 k-points, spin-polarised): from 37 s (1 step) to 87 s (3 steps) on 16 vCPUs (AMD EPYC), summing to 6.9 min."]}}